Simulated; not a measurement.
{"formula": "NiSe", "space_group": "P6_3/mmc", "property": "Bader charges", "method": {"name": "r²SCAN, with Bader's analysis of the density", "program": "our DFT code", "known_error": "In our tests on over 100 crystals, our DFT code's and VASP's mean charges of an element differed by 0.01 e in the median, and by about 0.3 e at most, in perchlorates, where our DFT code's match a calculation with all the electrons."}, "notes": ["A Bader charge is not an oxidation state: in a salt it's usually smaller, and in an alloy it also counts how the atoms share the space.", "Our own script averages the atoms' charges, and gives any maximum of the density on a bond between two like atoms of a non-metal or metalloid to those atoms.", "The remaining notes are on the crystal's structure and ground state.", "r²SCAN's large moments can open a gap in a chalcogenide or pnictide of Fe, Co or Ni that is really a metal, as FeSe is, though a real gap may also be over twice as wide.", "r²SCAN can choose the wrong magnetic order, or give one to a crystal that really has none."], "structure": {"cell": {"a": 3.681, "c": 5.503}, "sites": [["Ni", "2a", 0, 0, 0], ["Se", "2c", "1/3", "2/3", 0.25]], "relaxed_in": "r²SCAN", "starting_structure": "a measured one from the Crystallography Open Database"}, "values": {"mean_charges_e": {"Ni": 0.63, "Se": -0.63}, "mean_basin_volumes_Å3": {"Ni": 10.9, "Se": 21.4}}, "ground_state": {"method": "r²SCAN", "program": "our DFT code", "energy_above_hull_meV_per_atom": 0, "magnetic_order": "antiferromagnetic"}, "run_times": {"this_property": ["Our DFT code, r²SCAN single point with Bader charges (4 atoms, 700 k-points, spin-polarised): 30 s on 4 vCPUs (Intel Xeon)."]}}